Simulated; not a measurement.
{"formula": "Ba6RhAu2In", "space_group": "R3", "property": "plasma frequency and Fermi velocity", "method": {"name": "r²SCAN", "program": "The DFT code and BoltzTraP2 26.3.1", "known_error": "In our tests on 28 metals, its plasma frequencies missed the measured ones by 13% in the median and were mostly too high, most of all in the magnets Fe and FeSn, at 1.7 and 2.6 times the measured."}, "notes": ["BoltzTraP2 interpolated the bands from 294 irreducible k-points. The sums over the Fermi surface are at 300 K, without spin–orbit coupling. The plasma frequency is Drude's, unscreened. All electrons are taken to have one mean free path λ, which isn't calculated. Correlations that make electrons heavier are left out.", "These are the figures of the magnetic order that is given, and can change much with that order."], "caution": "The crystal's structure or ground state is in some doubt; see the notes after the results.", "structure": {"cell": {"a": 8.137, "c": 22.153}, "sites": [["Ba", "9b", 0.0092, 0.6555, 0], ["Ba", "9b", 0.0123, 0.3927, 0.1787], ["Rh", "3a", 0, 0, 0.6079], ["Au", "3a", 0, 0, 0.2318], ["Au", "3a", 0, 0, 0.7484], ["In", "3a", 0, 0, 0.1046]], "relaxed_in": "r²SCAN", "starting_structure": "a calculated one from the Alexandria database"}, "values": {"plasma_frequency_eV": 1.13, "rms_fermi_velocity_1e5_m_per_s": 2.07, "resistivity_times_mean_free_path_1e-16_ohm_m2": 87.1, "lowest_plasma_frequency_eV": 0.95, "highest_plasma_frequency_eV": 1.41, "resistivity_times_mean_free_path_along_best_axis_1e-16_ohm_m2": 59.4, "resistivity_times_mean_free_path_along_worst_axis_1e-16_ohm_m2": 114, "spin_polarisation_of_current_percent": -40}, "ground_state": {"method": "r²SCAN", "program": "dft", "energy_above_hull_meV_per_atom": null, "magnetic_order": "ferrimagnetic", "kind_of_order_is_decided_in_this_method": false}, "notes_on_the_results": {"notes": ["The plasma frequency is 0.95 eV in the ab plane and 1.41 along c, with a root mean square of 1.13.", "The resistivity times λ is 114 × 10⁻¹⁶ Ω m² in the ab plane and 59.4 along c, with a harmonic mean of 87.1.", "The mean plasma frequency is 0.61 eV for the majority spin and 0.94 eV for the minority spin, which add in squares. In these sums the two spins have 0.18 and 0.30 states per eV and atom, with root-mean-square velocities of 1.85 and 2.20 × 10⁵ m/s. With one relaxation time, the current's spin polarisation is 40%, in favour of the minority spin.", "The remaining notes are on the crystal's structure and ground state.", "The magnetic order is undecided, since the lowest states are too close to rank with confidence. The spin density's absolute value adds up to 1.44 μB per formula unit, and the moments within atomic spheres, without their signs, to 0.05. Before it's relaxed, this state lies 4.2 meV per atom below the one without spin, and 4.1 on a finer k-mesh. DFT often gives a metal weak moments that the real one lacks, so this one's may not be real.", "The lowest antiferromagnetic state lies 1.0 meV per atom above this one, with the full k-points and before either is relaxed.", "A further run with spin–orbit coupling ended with markedly other moments than the ground state's, which may or may not be the coupling's doing.", "The energy above the hull has no value, since the competing phases weren't searched for spins that no one atom holds, which could lower them too. The crystal's state without spin lies at least 75 meV per atom above the hull, by our list of measured and predicted phases in the same method, and perhaps much more."]}, "run_times": {"this_property": ["r²SCAN single point with band energies, 2 runs (10 atoms, 6×6×6 k-mesh, spin-polarised): 4.8 min (bands at 40 k-points) and 9.8 min (bands at 90 k-points) on 4 vCPUs (Intel Xeon).", "r²SCAN single point with band energies, 3 runs (10 atoms, 6×6×6 k-mesh, spin-polarised): from 2.3 min to 4.0 min (both of those: bands at 320 k-points) on 16 vCPUs (Intel Xeon), summing to 9.5 min.", "BoltzTraP2, band interpolation and Boltzmann transport, 3 runs (10 atoms, 11 bands): from 4 s (90 irreducible k-points) to 10 s (294 irreducible k-points) on 4 vCPUs, summing to 19 s.", "Together these used 3.5 vCPU-hours."]}}